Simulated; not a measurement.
{"property": "how strain changes a point defect's energies", "host": "zinc-blende ZnTe", "formula": "ZnTe", "defect": "Al on a site of Zn paired with an interstitial H", "symbol": "Al_Zn–H_i", "method": "Plane-wave PAW DFT, in a supercell of 256 sites with one k-point away from Γ, Gaussian smearing of 0.01 eV and no symmetry, at 0 K and without vibrations, dispersion or spin–orbit coupling. Each charge starts from its own lowest site, structure and spin, which a search of many sites, rebonded shapes and random moves had found in r²SCAN and HSE06, without strain and with an older build. HSE06 relaxed the atoms to 0.005 eV/Å without strain, and to 0.01 at each strain of the series. DD-r²SCAN and r²SCAN each moved the atoms again, without strain. Each method has its own lattice and elastic constants, and its cutoff's middle is 510 eV in HSE06, 570 eV in DD-r²SCAN and 570 eV in r²SCAN. DD-r²SCAN is a dielectric-dependent global hybrid on r²SCAN, whose 12.7% of exact exchange is the inverse of r²SCAN's optical permittivity. G₀W₀ gives only the slope of the host's gap, on r²SCAN's orbitals and lattice and among 6×6×6 k-points. Each relaxed cell was searched for lower electronic states. A strained one starts from the unstrained structure and magnetic order, so another form may come lower under strain. Dipoles come from the stress less the perfect supercell's, averaged over the defect's own symmetry. Charged formation energies have Kumagai and Oba's correction, with r²SCAN's static permittivity and its slope in the strain. Their dipoles take the band edge's own slope, in place of the program's estimated offset.", "known_error": "Against measurements, and as a share of their mean size, HSE06 missed the volumes of 12 dopants in Si, Ge, GaAs and diamond by 20% on average, the pressure shifts of 16 levels in Si, Ge, GaAs and InP by 19%, and the traceless dipoles of 6 defects in Si and diamond by 26%, with every clear sign right. Most of those levels' shifts are largely the band's own. No other host was checked, and so no oxide or nitride.", "definitions": "Strain and stress are positive in tension. The conventional cell's a lies along x and its b in the plane of x and y, and tensors are listed as xx, yy, zz, yz, xz and xy. The elastic dipole is minus the formation energy's slope in the strain, with the atoms' chemical potentials fixed. The relaxation volume is that energy's slope in the pressure, where 1 Å³ is 6.24 meV/GPa. It's the crystal's change of volume at a fixed number of sites. An atom's listed neighbours are only its nearest, and may leave out bonds that are over about a tenth longer. A charged defect's values depend on where its electrons go, and have the Fermi level tied to the valence band's top unless they name the conduction band. Where a strain splits either edge, dipoles and slopes take its mean, while the series takes the highest valence state and the lowest conduction one. Under biaxial strain the crystal is a film on the named plane with a free face, and under uniaxial stress a bar along the named direction with free sides, both by linear elasticity. Slopes are for the printed orientation under each equivalent plane or direction. The series takes at each sign the one that lowers the energy most, as if the defect could turn. Each charge is oriented and turned by itself, so the difference of two charges' printed slopes needn't be a level's.", "notes": ["At the charge +2: In the search this pair lay above its separated parts at every Fermi level, so it isn't bound, and would last only while they can't move.", "At a biaxial strain of -2% in HSE06, the charge +2 may have changed its form, as an atom moved 0.35 Å."], "host_crystal": {"space_group": "F-43m", "a_b_c_Å": {"HSE06": [6.146, 6.146, 6.146], "DD-r²SCAN": [6.111, 6.111, 6.111], "r²SCAN": [6.114, 6.114, 6.114]}, "volume_per_atom_Å3": {"HSE06": 29.02, "DD-r²SCAN": 28.53, "r²SCAN": 28.57}, "bulk_modulus_GPa": {"HSE06": 48, "DD-r²SCAN": 51, "r²SCAN": 50}, "elastic_constants_in_HSE06_GPa": {"C11": 69, "C12": 37, "C44": 32}, "band_gap_eV": {"HSE06": 2.16, "DD-r²SCAN": 2.5, "r²SCAN": 1.8}, "gap_under_pressure_meV_per_GPa": {"HSE06": 109.3, "DD-r²SCAN": 105.5, "r²SCAN": 100.9, "G₀W₀": 112.7}, "dipole_to_add_per_unit_charge_for_the_conduction_band_in_HSE06_eV": [5.2, 5.2, 5.2, 0.0, 0.0, 0.0]}, "states": [{"charge": 2, "net_spin_μB": 0, "structure_in_HSE06": {"point_group_within_0.04_Å": "m", "in_words": "One H lies between the sites, with 1 Te at 1.67 Å. One Al has 4 Te at 2.61 to 2.70 Å, and lies 0.20 Å from a site of Zn, which in the perfect crystal has 4 neighbours at a mean 2.66 Å. The host's other largest moves are Zn by 0.74 Å and Te by 0.42 Å.", "nearest_atoms_Å": ["H -0.34 1.14 1.14", "Al 0.34 -1.14 -1.14", "Te -1.47 0.27 0.27", "Zn 0.69 2.50 2.50", "Te -1.27 -2.60 -2.60", "Te 1.81 0.52 -2.55", "Te 1.81 -2.55 0.52"]}, "Bader_charges_and_volumes_in_HSE06": "H -0.23 e and 8.7 Å³; Al +2.00 e and 8.7 Å³; the perfect host's Te -0.64 e and 41.0 Å³; the perfect host's Zn +0.64 e and 17.0 Å³", "elastic_dipole_eV": {"HSE06": [7.8, 8.5, 8.5, 1.1, 0.4, 0.4], "DD-r²SCAN": [8.3, 8.9, 8.9, 0.9, 0.4, 0.4], "r²SCAN": [8.2, 8.8, 8.8, 0.8, 0.4, 0.4]}, "relaxation_volume_Å3": {"HSE06": 27.7, "DD-r²SCAN": 27.3, "r²SCAN": 27.7}, "relaxation_volume_with_the_Fermi_level_at_the_conduction_band_Å3": {"HSE06": 62.8, "DD-r²SCAN": 61.1, "r²SCAN": 60.0}, "slopes_of_the_formation_energy": {"meV_per_%_of_biaxial_strain": {"(0 0 1), (0 1 0)": {"HSE06": -72, "DD-r²SCAN": -75, "r²SCAN": -75}, "(1 0 0)": {"HSE06": -86, "DD-r²SCAN": -88, "r²SCAN": -86}}, "meV_per_%_of_strain_under_uniaxial_stress": {"[1 1 0], [1 0 1]": {"HSE06": -40, "DD-r²SCAN": -41, "r²SCAN": -41}, "[1 -1 0], [1 0 -1], [0 1 -1]": {"HSE06": -31, "DD-r²SCAN": -33, "r²SCAN": -34}, "[0 1 1]": {"HSE06": -53, "DD-r²SCAN": -53, "r²SCAN": -51}}}}, {"charge": 0, "net_spin_μB": 0, "structure_in_HSE06": {"point_group_within_0.04_Å": "3m", "in_words": "One Al has 1 H at 1.61 Å and 3 Te at 2.64 Å, and lies 0.92 Å from a site of Zn, which in the perfect crystal has 4 neighbours at a mean 2.66 Å. One H lies between the sites, with 1 Al at 1.61 Å.", "nearest_atoms_Å": ["Al 0.46 0.46 -0.46", "H -0.46 -0.46 0.46", "Te -0.58 -0.58 -2.65", "Te 2.65 -0.58 0.58", "Te -0.58 2.65 0.58"]}, "Bader_charges_and_volumes_in_HSE06": "Al +2.06 e and 7.8 Å³; H -0.76 e and 9.8 Å³", "elastic_dipole_eV": {"HSE06": [1.1, 1.1, 1.1, 0.4, 0.4, -0.4], "DD-r²SCAN": [1.5, 1.5, 1.5, 0.6, 0.6, -0.6], "r²SCAN": [1.5, 1.5, 1.5, 0.6, 0.6, -0.6]}, "relaxation_volume_Å3": {"HSE06": 3.7, "DD-r²SCAN": 4.7, "r²SCAN": 4.9}, "slopes_of_the_formation_energy": {"meV_per_%_of_biaxial_strain": {"(0 0 1), (0 1 0), (1 0 0)": {"HSE06": -10, "DD-r²SCAN": -13, "r²SCAN": -14}}, "meV_per_%_of_strain_under_uniaxial_stress": {"[1 1 0], [1 0 -1], [0 1 -1]": {"HSE06": -1, "DD-r²SCAN": -1, "r²SCAN": 0}, "[1 -1 0], [0 1 1], [1 0 1]": {"HSE06": -10, "DD-r²SCAN": -12, "r²SCAN": -13}}}}], "levels": [{"transition": "(+2/0)", "above_the_valence_band_eV": {"HSE06": 0.49, "DD-r²SCAN": 0.49, "r²SCAN": 0.15}, "growth_of_its_distance_from_the_valence_band_meV_per_GPa": {"HSE06": -75, "DD-r²SCAN": -71, "r²SCAN": -71}, "growth_of_its_distance_from_the_conduction_band_meV_per_GPa": {"HSE06": 184, "DD-r²SCAN": 176, "r²SCAN": 172}}], "agreement_of_the_methods": "Each of the defect's volumes and slopes has 3 methods. Of the 12 that aren't close to zero, they agree on every sign, and their range is a median 5% of the largest size. They agree on the order of the charges' volumes.", "series_in_HSE06": {"hydrostatic_pressure": {"volume_change_%": [-1.5, 0.0, 1.5], "pressure_GPa": [0.74, 0.0, -0.69], "band_gap_eV": [2.236, 2.157, 2.08], "charge_+2": {"change_in_formation_energy_meV": [125, 0, -123], "the_same_at_the_conduction_band_meV": [283, 0, -277], "mean_distance_from_H_to_its_1_nearest_Te_Å": [1.671, 1.671, 1.672], "mean_distance_from_Al_to_its_4_nearest_Te_Å": [2.631, 2.64, 2.65]}, "charge_0": {"change_in_formation_energy_meV": [15, 0, -18], "mean_distance_from_Al_to_its_1_nearest_H_Å": [1.609, 1.607, 1.603], "mean_distance_from_H_to_its_1_nearest_Al_Å": [1.609, 1.607, 1.603]}, "(+2/0)_above_the_valence_band_eV": [0.436, 0.49, 0.543]}, "biaxial_strain_on_(0 0 1)_unless_another_is_named": {"strain_%": [-2.0, -1.0, 0.0, 1.0, 2.0], "stress_GPa": [-1.42, -0.68, 0.0, 0.64, 1.24], "volume_change_per_unit_strain": 0.93, "band_gap_eV": [2.188, 2.176, 2.157, 2.056, 1.958], "rise_of_the_valence_top_beyond_its_mean_slope_meV": [60, 28, 0, 51, 98], "what_spin–orbit_coupling_would_add_to_that_rise_meV": [3, 1, 0, -24, -44], "charge_+2": {"plane": ["(0 0 1)", "(0 0 1)", null, "(1 0 0)", "(1 0 0)"], "change_in_formation_energy_meV": [246, 124, 0, 15, 17], "the_same_at_the_conduction_band_meV": [308, 162, 0, -188, -381], "mean_distance_from_H_to_its_1_nearest_Te_Å": [1.677, 1.673, 1.671, 1.672, 1.673], "mean_distance_from_Al_to_its_4_nearest_Te_Å": [2.628, 2.634, 2.64, 2.645, 2.65]}, "charge_0": {"change_in_formation_energy_meV": [23, 11, 0, -10, -18], "mean_distance_from_Al_to_its_1_nearest_H_Å": [1.609, 1.608, 1.607, 1.604, 1.603], "mean_distance_from_H_to_its_1_nearest_Al_Å": [1.609, 1.608, 1.607, 1.604, 1.603]}, "(+2/0)_above_the_valence_band_eV": [0.379, 0.434, 0.49, 0.478, 0.473]}, "uniaxial_stress_along_[1 1 0]_unless_another_is_named": {"strain_%": [-1.0, 0.0, 1.0], "stress_GPa": [-0.67, 0.0, 0.64], "volume_change_per_unit_strain": 0.46, "band_gap_eV": [2.131, 2.157, 2.107], "rise_of_the_valence_top_beyond_its_mean_slope_meV": [48, 0, 25], "what_spin–orbit_coupling_would_add_to_that_rise_meV": [-22, 0, -3], "charge_+2": {"direction": ["[1 -1 0]", null, "[0 1 1]"], "change_in_formation_energy_meV": [127, 0, -5], "the_same_at_the_conduction_band_meV": [75, 0, -105], "mean_distance_from_H_to_its_1_nearest_Te_Å": [1.671, 1.671, 1.672], "mean_distance_from_Al_to_its_4_nearest_Te_Å": [2.638, 2.64, 2.642]}, "charge_0": {"direction": ["[1 1 0]", null, "[1 -1 0]"], "change_in_formation_energy_meV": [-1, 0, -10], "mean_distance_from_Al_to_its_1_nearest_H_Å": [1.609, 1.607, 1.607], "mean_distance_from_H_to_its_1_nearest_Al_Å": [1.609, 1.607, 1.607]}, "(+2/0)_above_the_valence_band_eV": [0.426, 0.49, 0.488]}}, "run_times": ["HSE06 relaxation and search for lower states of the perfect supercell, in the DFT code (256 atoms): 156 s on one H200.", "HSE06 relaxation and search for lower states, in the DFT code, 2 runs (257 atoms): 181 to 182 s each on one H100.", "HSE06 relaxations and searches for lower states under strain of the perfect supercell, in the DFT code, 6 runs (256 atoms): 285 to 561 s each on one H200.", "HSE06 relaxations and searches for lower states under strain, in the DFT code, 2 runs (257 atoms): 1,394 to 1,411 s each on one H100.", "DD-r²SCAN relaxation and search for lower states of the perfect supercell, in the DFT code (256 atoms): 215 s on one H200.", "DD-r²SCAN relaxation and search for lower states, in the DFT code, 2 runs (257 atoms): 243 to 254 s each on one H100.", "r²SCAN relaxation and search for lower states of the perfect supercell, in the DFT code (256 atoms): 479 s on 32 vCPUs (AMD EPYC).", "r²SCAN relaxation and search for lower states, in the DFT code, 2 runs (257 atoms): 1,117 to 1,188 s each on 32 vCPUs (AMD EPYC 9755)."]}